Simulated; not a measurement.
{"subject": "Segregation of Al in place of Co to the Σ9 (221)[1-10] symmetric tilt boundary of CoSi2 (fluorite)", "series": ["Guests in place of Co at the Σ9 (221)[1-10] symmetric tilt boundary of CoSi2 (fluorite), in which the guest changes", "Al in place of Co at the grain boundaries of CoSi2 (fluorite), in which the boundary changes"], "method": "Plane-wave PAW r²SCAN, at a cutoff of 510 eV, with no spin–orbit coupling, zero-point energy or entropy. The periodic cell has 252 sites and one guest for every 1.27 nm² of the boundary, 11.3 Å from its images. Its size is fixed, and its second boundary, whose atoms are held, is 12.5 Å away. The learned potential PET-MAD proposed forms at the boundary from 47 starts. r²SCAN relaxed 5 of those forms, mostly the likeliest to be lowest. The perfect crystal, in a cell of 96 sites, was searched likewise. Throughout, the perfect crystal included, the guest replaces one Co atom. It may prefer another sort of site, which isn't compared here. A guest beside a vacancy wasn't tried, and a large one may lie lower there. Relaxations ran to 0.015 eV/Å, looser than the program's default, on 4 k-points with a Gaussian smearing of 0.25 eV. Each energy is a single point on 20 k-points, at a smearing of 0.15 eV, with a search for lower electronic states, extrapolated to no smearing. In those the program solves a few k-points and interpolates to the rest, which isn't its default, and the search's trials take a coarser mesh. The other cells' meshes are about as dense. The other methods are such single points on r²SCAN's lowest structures, scaled to their own volume of CoSi2: PBEsol (390 eV, lengths × 0.9993) and RPBE (390 eV, lengths × 1.0144). Neighbours are an element's atoms up to 1.25 times as far as its nearest. A segregation energy is a form's energy less that of the guest's lowest form in the perfect crystal, so a negative one means that the boundary binds it. Whether the guest would dissolve or precipitate isn't tested.", "known_errors": "In our tests on 6 cases in conducting compounds, twice the area moved the lowest segregation energy by 0.03 eV on average (3% of the mean size, and at most 0.05 eV), and the change in the work of separation by 0.02 eV on average (2% of the mean size, and at most 0.03 eV). Harder searches on other potentials found a form over 0.05 eV lower, in the bulk or at the boundary, in 1 of 20 random cases, and on the faces in 1 of 20. The wider cells were of NiAl, RuAl and TiN, the searches were in those, ZrN and TaN, and neither had a silicide or an antisite. ", "lab_check": "Too few measurements could be compared to pass or fail our segregation energies in conducting compounds. Against the only one, a loosely measured free energy in NiAl, r²SCAN bound the guest too strongly, by 438% of the measured size.", "clean_boundary": {"method": "r²SCAN", "crystal": "fluorite", "sigma": 9, "disorientation_deg": 38.94, "energy_J_m2": 0.974, "excess_volume_A": 0.09, "work_of_separation_J_m2": 2.75, "roomiest_hole_radius_A": 2.41, "roomiest_hole_radius_in_the_bulk_A": 2.3, "repeat_in_coincidence_cells": 1, "found_by": "A search of 718 trials on interatomic potentials, ranked by the learned PET-MAD, varied the grains' slide, the boundary's number of atoms and its repeat, at the crystal's composition. r²SCAN relaxed the lowest candidates, and this is the lowest of those that ended soundly, or the simplest that ties with it. Another form lies within 3% of its energy."}, "in_the_perfect_crystal": [{"form": "in place of Co", "r²SCAN": {"site_without_the_guest": {"neighbours": "8 Si at a mean 2.30 Å", "Voronoi_volume_A3": 10.6}, "guest_to_neighbours_A": {"Si": [2.48, 2.48, 2.48, 2.48, 2.48, 2.48, 2.48, 2.48]}, "guest_Voronoi_volume_A3": 13.2, "largest_move_of_the_host_A": 0.18, "guest_Bader_charge_e": 1.88}}], "at_the_boundary": [{"form": "in place of Co, 2.1 Å from the plane (the roomiest site)", "such_places_per_nm2": 4.72, "r²SCAN": {"site_without_the_guest": {"neighbours": "7 Si at a mean 2.33 Å and 1 Co at a mean 2.78 Å", "Voronoi_volume_A3": 12.0}, "guest_off_that_site_A": 0.44, "guest_to_neighbours_A": {"Si": [2.42, 2.42, 2.43, 2.63, 2.63, 2.65, 2.75, 2.75, 2.91], "Co": [2.42]}, "guest_Voronoi_volume_A3": 14.2, "largest_move_of_the_host_A": 0.26, "guest_Bader_charge_e": 1.99, "segregation_energy_eV": -0.81}}, {"form": "off its site, 0.5 Å from the plane, with one Co site left empty 2.8 Å away", "such_places_per_nm2": 4.72, "r²SCAN": {"site_without_the_guest": {"neighbours": "8 Si at a mean 2.31 Å", "Voronoi_volume_A3": 10.7}, "guest_off_that_site_A": 2.75, "guest_to_neighbours_A": {"Co": [2.48, 2.57, 2.58, 2.74], "Si": [2.52, 2.55, 2.58, 2.58, 2.61, 2.63, 2.64, 2.69]}, "guest_Voronoi_volume_A3": 12.8, "largest_move_of_the_host_A": 0.34, "guest_Bader_charge_e": 2.17, "segregation_energy_eV": -0.42}}, {"form": "in place of Co, on the plane", "such_places_per_nm2": 4.72, "r²SCAN": {"site_without_the_guest": {"neighbours": "7 Si at a mean 2.25 Å and 1 Co at a mean 2.78 Å", "Voronoi_volume_A3": 10.7}, "guest_off_that_site_A": 0.84, "guest_to_neighbours_A": {"Si": [2.39, 2.39, 2.48, 2.49, 2.76, 2.79, 2.85], "Co": [2.42]}, "guest_Voronoi_volume_A3": 14.9, "largest_move_of_the_host_A": 0.58, "guest_Bader_charge_e": 1.89, "segregation_energy_eV": -0.39}}, {"form": "in place of Co, 3.1 Å from the plane (the tightest site)", "such_places_per_nm2": 4.72, "r²SCAN": {"site_without_the_guest": {"neighbours": "8 Si at a mean 2.30 Å", "Voronoi_volume_A3": 10.5}, "guest_to_neighbours_A": {"Si": [2.38, 2.43, 2.43, 2.48, 2.5, 2.52, 2.52, 2.63]}, "guest_Voronoi_volume_A3": 13.5, "largest_move_of_the_host_A": 0.39, "guest_Bader_charge_e": 1.95, "segregation_energy_eV": 0.14}}], "lowest_form": {"segregation_energy_eV": {"r²SCAN": -0.81, "PBEsol": -0.87, "RPBE": -0.74}, "agreement": "The methods agree on the sign. In r²SCAN, PBEsol and RPBE the boundary binds the guest. They span 0.13 eV, or 15% of the largest."}, "cohesion": {"method": "The cell is parted at the weakest cut that was found for the clean boundary (others may be as weak) by 13 Å of vacuum, with a dipole correction, and relaxed. The change in the work of separation is the guest's energy on the faces less that in its lowest form at the boundary (Rice and Wang's measure), so a positive one strengthens it and a negative one embrittles it. This is ideal brittle parting, with no plasticity, and it matters only as far as the guest gathers there. r²SCAN relaxed 3 of the potential's forms on the faces.", "lab_check": "Too few measurements could be compared to pass or fail our changes to cohesion in conducting compounds. r²SCAN had the right sign for 0 of 2 guests that mechanical tests find to strengthen NiAl's boundaries, or for 2 of 2 with the guest left where the cut finds it. No other compound was checked.", "with_the_guest_in_its_lowest_form_on_or_just_under_either_face": {"form": "0.3 Å beneath the outermost plane of a face that ends in Co and Si, with one Co site left empty 2.9 Å away", "r²SCAN": {"site_without_the_guest": {"neighbours": "6 Si at a mean 2.29 Å"}, "guest_off_that_site_A": 2.86, "guest_to_neighbours_A": {"Co": [2.49], "Si": [2.55, 2.55, 2.57, 2.57, 3.13, 3.17]}, "largest_move_of_the_host_A": 0.21, "guest_Bader_charge_e": 1.56, "change_in_work_function_eV": -0.25, "segregation_energy_eV": -1.88}, "change_in_work_of_separation_eV_per_guest": {"r²SCAN": -1.06, "PBEsol": -1.05, "RPBE": -0.83}, "at_this_coverage": {"r²SCAN": {"J_m2": -0.13, "percent_of_the_clean_work": -4.9}}, "agreement": "The methods agree on the sign. In r²SCAN, PBEsol and RPBE it lowers the work of separation of the boundary. They span 0.23 eV, or 22% of the largest."}, "with_the_guest_left_where_that_cut_finds_it": {"form": "in place of Co, 1.3 Å beneath the outermost plane of a face that ends in Co and Si, though open to the vacuum", "r²SCAN": {"site_without_the_guest": {"neighbours": "7 Si at a mean 2.29 Å"}, "guest_off_that_site_A": 0.78, "guest_to_neighbours_A": {"Si": [2.44, 2.44, 2.44, 2.68, 2.71, 2.71, 3.01]}, "largest_move_of_the_host_A": 0.37, "guest_Bader_charge_e": 1.68, "change_in_work_function_eV": -0.07, "segregation_energy_eV": -1.48}, "change_in_work_of_separation_eV_per_guest": {"r²SCAN": -0.67, "PBEsol": -0.64, "RPBE": -0.59}, "at_this_coverage": {"r²SCAN": {"J_m2": -0.08, "percent_of_the_clean_work": -3.1}}, "agreement": "The methods agree on the sign. In r²SCAN, PBEsol and RPBE it lowers the work of this parting, which isn't the easiest. They span 0.08 eV, or 12% of the largest."}}, "structure": {"about": "The lowest form at the boundary, relaxed in r²SCAN, in Å, from the guest outwards. The boundary is normal to z.", "cell": [[11.276, 0.0, 0.0], [0.0, 11.276, 0.0], [0.0, 0.0, 24.979]], "atoms": "Al 0.00 0.00 0.00; Si 2.05 -1.25 -0.26; Co 0.00 0.75 2.30; Si -2.05 -1.24 -0.26; Si 0.00 2.30 0.79; Si 1.94 1.42 -1.07; Si -1.94 1.42 -1.07; Si 0.00 -1.85 -1.90; Si -1.86 -0.50 1.96; Si 1.87 -0.50 1.96; Si 0.00 0.75 -2.81; Si -1.92 2.04 2.51; Si 1.92 2.04 2.51; Si 0.00 -1.16 3.58; Co -1.89 3.27 0.32; Co 1.89 3.27 0.32; Co 3.78 0.13 -0.52; Co -3.78 0.13 -0.52; Co 1.88 -3.05 -1.43; Co -1.89 -3.05 -1.43; Si 1.88 -3.59 0.89; Si -1.88 -3.59 0.89; Co -0.01 -1.16 -4.04; Co 1.86 1.96 -3.22; Co -1.87 1.96 -3.22; Co -1.88 -2.41 3.09; Co 1.88 -2.41 3.09; Si -3.78 2.11 0.61; Si 3.78 2.11 0.61; Co -3.75 0.69 2.26; Co 3.76 0.69 2.26; Si 0.00 -4.31 -1.07; Si 0.00 -3.54 2.78; Si 0.00 4.53 -0.21; Si 3.78 -1.79 -1.94; Si -3.79 -1.79 -1.94; Si 0.00 1.31 4.48; Si 1.88 3.87 -1.95; Si -1.88 3.88 -1.95; Si 3.77 0.72 -2.79; Si -3.77 0.72 -2.79; Si 1.89 -2.45 -3.69; Si -1.90 -2.45 -3.69; Si 1.88 0.08 -4.57; Si -1.89 0.08 -4.57; Si 0.00 3.24 -3.74; Co 0.00 -4.90 1.08; Si -3.76 -1.17 3.57; Si 3.77 -1.17 3.56; Co 0.00 5.09 -2.40; Co 3.75 -1.18 -4.11; Co -3.76 -1.18 -4.11; Si 1.88 5.19 1.45; Si -1.88 5.19 1.45; Co 1.88 2.56 4.79; Co -1.88 2.56 4.79; Si 5.64 -1.15 -0.34; Co 0.00 -0.57 5.78; Si 3.76 -4.31 -1.07; Si -3.77 -4.30 -1.07; Si -3.75 -3.55 2.77; Si 3.76 -3.55 2.77; Si -3.76 4.50 -0.20; Si 3.77 4.50 -0.20; Si 5.64 1.41 -1.07; Si -1.88 -1.80 5.33; Si 1.88 -1.80 5.33; Si -3.76 1.31 4.42; Si 3.76 1.31 4.42; Si -5.63 -0.49 1.92; Si 1.88 -4.92 -2.83; Si -1.88 -4.92 -2.83; Si -1.88 4.43 3.68; Si 1.88 4.43 3.68; Si 3.75 3.22 -3.73; Si -3.76 3.22 -3.73; Si -0.01 -3.02 -5.45; Co 3.76 -4.91 1.08; Co -3.76 -4.91 1.08; Si 1.87 2.60 -5.44; Si -1.88 2.60 -5.44; Si -0.01 -0.55 -6.30; Si 1.88 -4.30 4.41; Si -1.88 -4.30 4.41; Si -5.64 2.02 2.48; Si 0.00 3.82 5.25; Si 1.88 0.70 6.19; Si -1.89 0.70 6.19; Co -5.64 3.28 0.34; Co 5.64 -3.05 -1.43; Si 5.64 -3.56 0.87; Co 0.00 -5.59 3.78; Co 3.76 5.10 -2.40; Co -3.76 5.10 -2.40; Co 5.63 1.98 -3.24; Co -5.64 -2.41 3.05; Co 1.87 -4.29 -5.06; Co -1.88 -4.29 -5.05; Co 3.76 -0.56 5.76; Co -3.76 -0.56 5.76; Co 1.87 0.71 -6.75; Co -1.89 0.71 -6.75; Co -0.01 3.86 -5.95; Si -5.64 3.87 -1.94; Si 5.63 -2.44 -3.70; Si -0.01 -5.55 -4.60; Si 5.63 0.09 -4.55; Si 3.75 -3.03 -5.47; Si -3.77 -3.03 -5.47; Si 3.75 -0.55 -6.33; Si -3.77 -0.55 -6.33; Si -0.01 1.95 -7.21; Si 0.00 -2.46 7.08; Si 3.76 3.82 5.25; Si -3.76 3.82 5.25; Co -3.76 -5.59 3.78; Co 3.76 -5.59 3.78; Co 1.88 -3.72 6.58; Co -1.88 -3.72 6.58; Si 5.64 5.21 1.45; Co 5.64 2.55 4.78; Si 0.00 -4.97 6.09; Si 1.88 3.18 7.03; Si -1.88 3.18 7.03; Si -5.64 -1.80 5.31; Si 0.00 0.08 7.96; Si 5.64 -4.92 -2.83; Co 3.74 3.86 -5.94; Co -3.76 3.86 -5.94; Si -5.64 4.42 3.66; Co -0.01 -2.42 -7.69; Si 3.75 -5.55 -4.60; Si -3.76 -5.55 -4.60; Si 5.63 2.61 -5.45; Si 1.87 -3.68 -7.25; Si -5.64 -4.29 4.41; Si -1.89 -3.68 -7.25; Si 3.74 1.94 -7.21; Si -3.77 1.95 -7.21; Si 1.87 -1.17 -8.07; Si -1.89 -1.17 -8.07; Si 3.76 -2.45 7.07; Si -3.76 -2.45 7.07; Si 5.64 0.70 6.18; Si 1.87 5.11 -6.41; Si -1.89 5.11 -6.41; Co 0.00 4.44 7.44; Co 5.63 -4.30 -5.06; Si 3.76 -4.97 6.09; Si -3.76 -4.97 6.09; Co 1.88 1.33 8.41; Co -1.89 1.33 8.41; Si 3.76 0.07 7.95; Si -3.76 0.07 7.95; Co 5.63 0.71 -6.75; Co 3.75 -2.42 -7.71; Co -3.77 -2.42 -7.71; Si -0.01 2.59 8.82; Si 1.87 1.30 -8.94; Si -1.89 1.30 -8.94; Si -0.01 4.43 -8.11; Co 5.64 -3.71 6.57; Co 3.76 4.44 7.44; Co -3.76 4.44 7.44; Co -0.01 -1.79 9.29; Si 1.87 -3.05 8.79; Si -1.89 -3.05 8.79; Si 5.63 3.17 7.03; Co -0.01 2.54 -9.46; Si -0.01 -4.29 -8.82; Si 1.87 -5.59 7.91; Si -1.89 -5.59 7.91; Si 5.63 -3.68 -7.25; Si 5.63 -1.17 -8.07; Si 3.75 2.59 8.82; Si -3.77 2.59 8.82; Si 5.63 5.11 -6.41; Si 1.87 -0.54 9.76; Si -1.89 -0.54 9.76; Si 3.75 4.43 -8.11; Si -3.77 4.43 -8.10; Co 3.75 -1.79 9.28; Co -3.77 -1.79 9.28; Si -0.01 -1.90 -10.00; Co 5.63 1.33 8.40; Co 1.87 -0.57 -10.22; Co -1.89 -0.57 -10.22; Co 3.75 2.54 -9.46; Co -3.77 2.54 -9.46; Si 3.75 -4.29 -8.82; Co 1.87 -5.55 -8.72; Co -1.89 -5.55 -8.72; Si -3.77 -4.29 -8.82; Si 1.87 3.69 -9.74; Si -1.89 3.69 -9.74; Si -0.01 0.60 -10.57; Si 5.63 1.30 -8.94; Si 3.75 -1.90 -10.00; Si -3.77 -1.90 -10.00; Si 5.63 -3.05 8.78; Si -0.01 5.07 9.66; Si 1.87 1.95 10.59; Si -1.89 1.95 10.59; Si -0.01 -3.71 10.55; Si 5.63 -5.58 7.90; Si 3.75 0.60 -10.57; Si -3.77 0.60 -10.57; Si 5.63 -0.54 9.76; Co 1.87 -4.94 10.10; Co -1.89 -4.94 10.10; Co -0.01 3.21 11.06; Si -0.01 -1.21 11.45; Si 3.75 5.07 9.66; Si -3.77 5.07 9.66; Co 5.63 -0.57 -10.22; Co 5.63 -5.55 -8.71; Si 3.75 -3.71 10.55; Si -3.77 -3.71 10.55; Si 5.63 3.69 -9.74; Si 3.75 -1.21 11.45; Co 3.75 3.21 11.06; Si -3.77 -1.21 11.45; Co -3.77 3.21 11.06; Si 5.63 1.95 10.59; Si -0.01 -5.03 -11.06; Si 1.87 -1.95 -11.89; Si -1.89 -1.95 -11.89; Co 1.87 0.08 12.06; Co -1.89 0.08 12.06; Si -0.01 3.74 -11.63; Si -0.01 1.35 12.17; Si 1.87 4.46 11.42; Si -1.89 4.46 11.42; Co -0.01 -3.10 -12.17; Co 5.63 -4.94 10.09; Co 1.87 5.07 -11.41; Co -1.89 5.07 -11.41; Si 3.75 -5.03 -11.06; Si -3.77 -5.03 -11.06; Si 3.75 3.74 -11.63; Si -3.77 3.74 -11.63; Si 3.75 1.35 12.17; Si -3.77 1.35 12.17; Co 3.75 -3.10 -12.17; Co -3.77 -3.10 -12.17; Si 1.87 -4.34 12.29; Si -1.89 -4.34 12.29; Si 5.63 -1.95 -11.89; Co 5.63 0.08 12.06; Si 5.63 4.46 11.42; Co 5.63 5.07 -11.41; Si 5.63 -4.34 12.29"}, "run_times": ["relaxations with the learned potential PET-MAD, which propose the guest's sites, 3 runs (96 to 252 atoms): 104 to 464 s each on 16 vCPUs (AMD EPYC, Intel Xeon).", "r²SCAN relaxation, 3 runs (96 atoms): 70 to 235 s each on 8 vCPUs (AMD EPYC, Intel Xeon).", "r²SCAN single point, with a search for lower electronic states, in the DFT code, 2 runs (96 atoms): 477 to 515 s each on 8 vCPUs (AMD EPYC).", "PBEsol stresses of the perfect crystal, for its lattice, in the DFT code (3 atoms): 6 s on 16 vCPUs (AMD EPYC).", "PBEsol single point, with a search for lower electronic states, in the DFT code, 2 runs (96 atoms): 176 to 235 s each on 8 vCPUs (AMD EPYC).", "RPBE stresses of the perfect crystal, for its lattice, in the DFT code (3 atoms): 6 s on 16 vCPUs (AMD EPYC).", "RPBE single point, with a search for lower electronic states, in the DFT code, 2 runs (96 atoms): 163 to 281 s each on 8 vCPUs (AMD EPYC).", "r²SCAN relaxation (252 atoms): 13 s on one H200.", "r²SCAN relaxation, 8 runs (252 atoms): 226 to 964 s each on 16 vCPUs (AMD EPYC, Intel Xeon).", "r²SCAN single point, with a search for lower electronic states, in the DFT code, 2 runs (252 atoms): 66 to 96 s each on one H200.", "r²SCAN relaxation, 5 runs (252 atoms): 16 to 34 s each on one H100.", "r²SCAN single point, with a search for lower electronic states, in the DFT code, 7 runs (252 atoms): 66 to 119 s each on one H100.", "PBEsol single point, with a search for lower electronic states, in the DFT code, 3 runs (252 atoms): 33 to 49 s each on one H100.", "PBEsol single point, with a search for lower electronic states, in the DFT code, 2 runs (252 atoms): 31 to 41 s each on one H200.", "RPBE single point, with a search for lower electronic states, in the DFT code, 3 runs (252 atoms): 37 to 56 s each on one H100.", "RPBE single point, with a search for lower electronic states, in the DFT code, 2 runs (252 atoms): 40 to 48 s each on one H200."]}